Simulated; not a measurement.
{"material": "amorphous Sc₀.₆Sn₀.₄O₁.₇ on GaN", "family": "amorphous insulators on GaN and silicon carbide", "design": {"channel": "GaN", "host": "Sc", "guest": "Sn", "share": 0.4, "nitrogen": 0}, "what": "one periodic stack of amorphous Sc₀.₆Sn₀.₄O₁.₇ and GaN(0001), with two interfaces", "formula": "Ga120Sc24Sn16H18N120O77", "method": "Quenched from the melt with the learned potential PET-MAD, and partly relaxed in r²SCAN with the channel's inner planes held. The barriers use this stack's line-up, HSE06 edges for the channel, and dielectric-dependent PBE0 edges for the vibrating glass. The channel is two mirrored halves, whose backs are capped with hydrogen and face each other across a gap.", "check_against_measurements": {"summary": "Barriers for holes were compared with 18 photoemission values from three groups, mostly of simple oxides on GaN. A change of insulator within one group's values was 0.63 eV off, against 1.03 eV for predicting no change, but among the metal oxides alone it was hardly better than predicting no change. Barriers for electrons failed the same check (1.6 eV off, no better than no change), and oxynitrides, the interface's own dipole and the other properties are unchecked.", "properties": {"barrier for holes": {"bar": "missed, with an error in a change of 0.63 eV, where 0.5 was allowed and predicting no change gives 1.03", "least_change_taken_as_resolved": "0.65 eV"}}, "failed": {"barrier for electrons": "an error in a change of 1.63 eV, against a bar of 0.50 and 1.60 for predicting no change"}}, "known_limit": "Against 12 measured cases on GaN and SiC, ten of this method's conduction edges were within about 0.8 eV, as often high as low. MgO's was about 3 eV too low, and that of an oxide of Al and Ti 1.5 eV too high. So a change in the barrier for electrons between insulators was no better than predicting none.", "caveats": ["By our own rule, a cell is partly crystallised if its cations' strongest Bragg peak is over half a perfect crystal's. Glassy ones have 0.15 to 0.4 of it, and some lie between.", "The hybrid's gaps of these glasses can miss those of real films by about 2 eV either way. Silica's is 9.9 eV against a measured 8.9 (Afanas'ev and Stesmans, 2000), and MgO's barriers on GaN are 2.3 eV for holes and 0.1 for electrons, against a measured 1.2 and 2.8 (Supardan and colleagues, 2019)."], "quench_ps": 13.8, "partly_crystallised": false, "strongest_bragg_peak_of_the_cations": 0.204, "barriers_ev": {"electrons": 0.01, "holes": 1.482}, "r2scan_gap_at_one_k_point_ev": 2.214, "largest_force_left_ev_angstrom": 0.086, "structure_from_learned_potential": {"lattice_angstrom": [[9.567, 5.524, 0.0], [-9.567, 5.524, 0.0], [0.0, 0.0, 44.619]], "sites_fractional": [["Ga", 0.9937, 0.4922, 0.6319], ["Ga", 0.1674, 0.8344, 0.63], ["Ga", 0.0005, 0.0024, 0.6303], ["Ga", 0.1716, 0.3372, 0.6282], ["Ga", 0.334, 0.6676, 0.6303], ["Ga", 0.3304, 0.1663, 0.6308], ["Ga", 0.5034, 0.5044, 0.6286], ["Ga", 0.6651, 0.8325, 0.6262], ["Ga", 0.5022, 0.0021, 0.6276], ["Ga", 0.666, 0.3347, 0.6306], ["Ga", 0.8347, 0.671, 0.6298], ["Ga", 0.8375, 0.1663, 0.6261], ["N", 0.1632, 0.6636, 0.617], ["N", 0.3338, 0.0014, 0.615], ["N", 0.1678, 0.1685, 0.6146], ["N", 0.3366, 0.5046, 0.6146], ["N", 0.4962, 0.8324, 0.6136], ["N", 0.4984, 0.3332, 0.6159], ["N", 0.668, 0.6668, 0.6134], ["N", 0.8349, 0.9969, 0.6131], ["N", 0.6692, 0.1701, 0.6146], ["N", 0.8324, 0.5011, 0.6158], ["N", 0.0041, 0.8373, 0.6153], ["N", 0.0042, 0.335, 0.6138], ["Ga", 0.1658, 0.6659, 0.572], ["Ga", 0.3329, 0.0003, 0.5711], ["Ga", 0.1668, 0.1666, 0.5711], ["Ga", 0.334, 0.501, 0.5708], ["Ga", 0.4989, 0.8327, 0.5703], ["Ga", 0.4997, 0.3329, 0.5715], ["Ga", 0.6671, 0.6663, 0.5703], ["Ga", 0.8343, 0.9994, 0.5701], ["Ga", 0.6669, 0.1676, 0.5707], ["Ga", 0.8334, 0.5002, 0.5717], ["Ga", 0.0006, 0.8341, 0.5714], ["Ga", 0.0011, 0.3344, 0.5705], ["N", 0.0, 0.5, 0.5563], ["N", 0.1667, 0.8333, 0.5563], ["N", 0.0, 0.0, 0.5563], ["N", 0.1667, 0.3333, 0.5563], ["N", 0.3333, 0.6667, 0.5563], ["N", 0.3333, 0.1667, 0.5563], ["N", 0.5, 0.5, 0.5563], ["N", 0.6667, 0.8333, 0.5563], ["N", 0.5, 0.0, 0.5563], ["N", 0.6667, 0.3333, 0.5563], ["N", 0.8333, 0.6667, 0.5563], ["N", 0.8333, 0.1667, 0.5563], ["Ga", 0.0, 0.5, 0.5124], ["Ga", 0.1667, 0.8333, 0.5124], ["Ga", 0.0, 0.0, 0.5124], ["Ga", 0.1667, 0.3333, 0.5124], ["Ga", 0.3333, 0.6667, 0.5124], ["Ga", 0.3333, 0.1667, 0.5124], ["Ga", 0.5, 0.5, 0.5124], ["Ga", 0.6667, 0.8333, 0.5124], ["Ga", 0.5, 0.0, 0.5124], ["Ga", 0.6667, 0.3333, 0.5124], ["Ga", 0.8333, 0.6667, 0.5124], ["Ga", 0.8333, 0.1667, 0.5124], ["N", 0.1667, 0.6667, 0.4981], ["N", 0.3333, 1.0, 0.4981], ["N", 0.1667, 0.1667, 0.4981], ["N", 0.3333, 0.5, 0.4981], ["N", 0.5, 0.8333, 0.4981], ["N", 0.5, 0.3333, 0.4981], ["N", 0.6667, 0.6667, 0.4981], ["N", 0.8333, 1.0, 0.4981], ["N", 0.6667, 0.1667, 0.4981], ["N", 0.8333, 0.5, 0.4981], ["N", 0.0, 0.8333, 0.4981], ["N", 1.0, 0.3333, 0.4981], ["Ga", 0.1667, 0.6667, 0.4542], ["Ga", 0.3333, 1.0, 0.4542], ["Ga", 0.1667, 0.1667, 0.4542], ["Ga", 0.3333, 0.5, 0.4542], ["Ga", 0.5, 0.8333, 0.4542], ["Ga", 0.5, 0.3333, 0.4542], ["Ga", 0.6667, 0.6667, 0.4542], ["Ga", 0.8333, 1.0, 0.4542], ["Ga", 0.6667, 0.1667, 0.4542], ["Ga", 0.8333, 0.5, 0.4542], ["Ga", 0.0, 0.8333, 0.4542], ["Ga", 1.0, 0.3333, 0.4542], ["N", 0.0, 0.5, 0.4399], ["N", 0.1667, 0.8333, 0.4399], ["N", 0.0, 0.0, 0.4399], ["N", 0.1667, 0.3333, 0.4399], ["N", 0.3333, 0.6667, 0.4399], ["N", 0.3333, 0.1667, 0.4399], ["N", 0.5, 0.5, 0.4399], ["N", 0.6667, 0.8333, 0.4399], ["N", 0.5, 0.0, 0.4399], ["N", 0.6667, 0.3333, 0.4399], ["N", 0.8333, 0.6667, 0.4399], ["N", 0.8333, 0.1667, 0.4399], ["Ga", 0.0, 0.5, 0.396], ["Ga", 0.1667, 0.8333, 0.396], ["Ga", 0.0, 0.0, 0.396], ["Ga", 0.1667, 0.3333, 0.396], ["Ga", 0.3333, 0.6667, 0.396], ["Ga", 0.3333, 0.1667, 0.396], ["Ga", 0.5, 0.5, 0.396], ["Ga", 0.6667, 0.8333, 0.396], ["Ga", 0.5, 0.0, 0.396], ["Ga", 0.6667, 0.3333, 0.396], ["Ga", 0.8333, 0.6667, 0.396], ["Ga", 0.8333, 0.1667, 0.396], ["N", 0.1667, 0.6667, 0.3816], ["N", 0.3333, 1.0, 0.3816], ["N", 0.1667, 0.1667, 0.3816], ["N", 0.3333, 0.5, 0.3816], ["N", 0.5, 0.8333, 0.3816], ["N", 0.5, 0.3333, 0.3816], ["N", 0.6667, 0.6667, 0.3816], ["N", 0.8333, 1.0, 0.3816], ["N", 0.6667, 0.1667, 0.3816], ["N", 0.8333, 0.5, 0.3816], ["N", 0.0, 0.8333, 0.3816], ["N", 1.0, 0.3333, 0.3816], ["H", 0.3333, 1.0, 0.3588], ["H", 0.1667, 0.1667, 0.3588], ["H", 0.3333, 0.5, 0.3588], ["H", 0.5, 0.8333, 0.3588], ["H", 0.6667, 0.6667, 0.3588], ["H", 0.6667, 0.1667, 0.3588], ["H", 0.8333, 0.5, 0.3588], ["H", 0.0, 0.8333, 0.3588], ["H", 1.0, 0.3333, 0.3588], ["Ga", 0.0014, 0.5014, 0.9977], ["Ga", 0.1667, 0.8346, 0.9994], ["Ga", 0.0012, 0.0041, 0.0038], ["Ga", 0.1687, 0.3356, 0.9986], ["Ga", 0.334, 0.6703, 0.9988], ["Ga", 0.3327, 0.1661, 0.9997], ["Ga", 0.4994, 0.4986, 0.9997], ["Ga", 0.6692, 0.8336, 0.0009], ["Ga", 0.4982, 0.9993, 0.0024], ["Ga", 0.6686, 0.3342, 0.0001], ["Ga", 0.8311, 0.6637, 0.9987], ["Ga", 0.8323, 0.1647, 0.0006], ["N", 0.1655, 0.6676, 0.0138], ["N", 0.3313, 0.0003, 0.0151], ["N", 0.1695, 0.1718, 0.0153], ["N", 0.3341, 0.5033, 0.0138], ["N", 0.5016, 0.8326, 0.0143], ["N", 0.5007, 0.3322, 0.014], ["N", 0.6662, 0.6654, 0.0144], ["N", 0.8323, 0.0006, 0.0156], ["N", 0.6674, 0.1669, 0.0148], ["N", 0.8361, 0.5003, 0.014], ["N", 0.9979, 0.8322, 0.0137], ["N", 0.9998, 0.3332, 0.0129], ["Ga", 0.1664, 0.6666, 0.0575], ["Ga", 0.3325, 0.0001, 0.0584], ["Ga", 0.1681, 0.1686, 0.0585], ["Ga", 0.3336, 0.5007, 0.0575], ["Ga", 0.4999, 0.8324, 0.0581], ["Ga", 0.5001, 0.3331, 0.0578], ["Ga", 0.6668, 0.6661, 0.0579], ["Ga", 0.8327, 0.0001, 0.0589], ["Ga", 0.6671, 0.1671, 0.0583], ["Ga", 0.8343, 0.5002, 0.0576], ["Ga", 0.9996, 0.8321, 0.0579], ["Ga", 0.0005, 0.3339, 0.0573], ["N", 0.0, 0.5, 0.0726], ["N", 0.1667, 0.8333, 0.0726], ["N", 0.0, 0.0, 0.0726], ["N", 0.1667, 0.3333, 0.0726], ["N", 0.3333, 0.6667, 0.0726], ["N", 0.3333, 0.1667, 0.0726], ["N", 0.5, 0.5, 0.0726], ["N", 0.6667, 0.8333, 0.0726], ["N", 0.5, 0.0, 0.0726], ["N", 0.6667, 0.3333, 0.0726], ["N", 0.8333, 0.6667, 0.0726], ["N", 0.8333, 0.1667, 0.0726], ["Ga", 0.0, 0.5, 0.1164], ["Ga", 0.1667, 0.8333, 0.1164], ["Ga", 0.0, 0.0, 0.1164], ["Ga", 0.1667, 0.3333, 0.1164], ["Ga", 0.3333, 0.6667, 0.1164], ["Ga", 0.3333, 0.1667, 0.1164], ["Ga", 0.5, 0.5, 0.1164], ["Ga", 0.6667, 0.8333, 0.1164], ["Ga", 0.5, 0.0, 0.1164], ["Ga", 0.6667, 0.3333, 0.1164], ["Ga", 0.8333, 0.6667, 0.1164], ["Ga", 0.8333, 0.1667, 0.1164], ["N", 0.1667, 0.6667, 0.1308], ["N", 0.3333, 1.0, 0.1308], ["N", 0.1667, 0.1667, 0.1308], ["N", 0.3333, 0.5, 0.1308], ["N", 0.5, 0.8333, 0.1308], ["N", 0.5, 0.3333, 0.1308], ["N", 0.6667, 0.6667, 0.1308], ["N", 0.8333, 1.0, 0.1308], ["N", 0.6667, 0.1667, 0.1308], ["N", 0.8333, 0.5, 0.1308], ["N", 0.0, 0.8333, 0.1308], ["N", 1.0, 0.3333, 0.1308], ["Ga", 0.1667, 0.6667, 0.1746], ["Ga", 0.3333, 1.0, 0.1746], ["Ga", 0.1667, 0.1667, 0.1746], ["Ga", 0.3333, 0.5, 0.1746], ["Ga", 0.5, 0.8333, 0.1746], ["Ga", 0.5, 0.3333, 0.1746], ["Ga", 0.6667, 0.6667, 0.1746], ["Ga", 0.8333, 1.0, 0.1746], ["Ga", 0.6667, 0.1667, 0.1746], ["Ga", 0.8333, 0.5, 0.1746], ["Ga", 0.0, 0.8333, 0.1746], ["Ga", 1.0, 0.3333, 0.1746], ["N", 0.0, 0.5, 0.189], ["N", 0.1667, 0.8333, 0.189], ["N", 0.0, 0.0, 0.189], ["N", 0.1667, 0.3333, 0.189], ["N", 0.3333, 0.6667, 0.189], ["N", 0.3333, 0.1667, 0.189], ["N", 0.5, 0.5, 0.189], ["N", 0.6667, 0.8333, 0.189], ["N", 0.5, 0.0, 0.189], ["N", 0.6667, 0.3333, 0.189], ["N", 0.8333, 0.6667, 0.189], ["N", 0.8333, 0.1667, 0.189], ["Ga", 0.0, 0.5, 0.2328], ["Ga", 0.1667, 0.8333, 0.2328], ["Ga", 0.0, 0.0, 0.2328], ["Ga", 0.1667, 0.3333, 0.2328], ["Ga", 0.3333, 0.6667, 0.2328], ["Ga", 0.3333, 0.1667, 0.2328], ["Ga", 0.5, 0.5, 0.2328], ["Ga", 0.6667, 0.8333, 0.2328], ["Ga", 0.5, 0.0, 0.2328], ["Ga", 0.6667, 0.3333, 0.2328], ["Ga", 0.8333, 0.6667, 0.2328], ["Ga", 0.8333, 0.1667, 0.2328], ["N", 0.1667, 0.6667, 0.2472], ["N", 0.3333, 1.0, 0.2472], ["N", 0.1667, 0.1667, 0.2472], ["N", 0.3333, 0.5, 0.2472], ["N", 0.5, 0.8333, 0.2472], ["N", 0.5, 0.3333, 0.2472], ["N", 0.6667, 0.6667, 0.2472], ["N", 0.8333, 1.0, 0.2472], ["N", 0.6667, 0.1667, 0.2472], ["N", 0.8333, 0.5, 0.2472], ["N", 0.0, 0.8333, 0.2472], ["N", 1.0, 0.3333, 0.2472], ["H", 0.3333, 1.0, 0.27], ["H", 0.1667, 0.1667, 0.27], ["H", 0.3333, 0.5, 0.27], ["H", 0.5, 0.8333, 0.27], ["H", 0.6667, 0.6667, 0.27], ["H", 0.6667, 0.1667, 0.27], ["H", 0.8333, 0.5, 0.27], ["H", 0.0, 0.8333, 0.27], ["H", 1.0, 0.3333, 0.27], ["O", 0.0657, 0.9672, 0.8596], ["O", 0.6184, 0.3501, 0.8421], ["O", 0.7855, 0.6473, 0.8468], ["Sn", 0.1352, 0.8261, 0.8044], ["Sc", 0.8938, 0.2619, 0.8759], ["Sn", 0.2598, 0.1124, 0.8731], ["O", 0.1025, 0.1345, 0.7263], ["O", 0.3149, 0.8019, 0.8], ["Sc", 0.7576, 0.7394, 0.8092], ["O", 0.2907, 0.0124, 0.7868], ["O", 0.771, 0.8953, 0.7167], ["O", 0.9726, 0.6275, 0.8972], ["Sc", 0.9344, 0.9712, 0.7523], ["Sc", 0.0242, 0.0591, 0.8255], ["O", 0.4091, 0.0687, 0.8458], ["O", 0.9937, 0.2138, 0.844], ["O", 0.6479, 0.3244, 0.6725], ["Sn", 0.3704, 0.6551, 0.8121], ["O", 0.0343, 0.6604, 0.7781], ["O", 0.3093, 0.1659, 0.9588], ["O", 0.752, 0.2983, 0.9029], ["O", 0.6921, 0.5429, 0.9052], ["O", 0.3307, 0.6674, 0.6737], ["O", 0.1829, 0.4319, 0.7274], ["Sc", 0.4071, 0.2103, 0.8065], ["O", 0.5548, 0.9653, 0.7788], ["O", 0.6165, 0.7715, 0.8979], ["Sc", 0.2266, 0.3032, 0.7545], ["Sc", 0.7652, 0.4037, 0.8085], ["Sc", 0.1106, 0.5617, 0.7492], ["O", 0.5114, 0.5306, 0.6702], ["O", 0.6463, 0.8267, 0.667], ["O", 0.3981, 0.3673, 0.7222], ["Sn", 0.6559, 0.1527, 0.9377], ["O", 0.1886, 0.3626, 0.9574], ["O", 0.807, 0.1291, 0.9583], ["Sc", 0.9438, 0.7731, 0.8752], ["Sn", 0.6004, 0.4918, 0.8656], ["Sc", 0.3766, 0.9296, 0.7562], ["O", 0.2471, 0.9647, 0.9038], ["O", 0.6904, 0.3267, 0.959], ["O", 0.3464, 0.5032, 0.9108], ["Sc", 0.5724, 0.1921, 0.8753], ["Sn", 0.1849, 0.5194, 0.9333], ["Sc", 0.4779, 0.2459, 0.7038], ["O", 0.3373, 0.0265, 0.7197], ["O", 0.322, 0.1553, 0.6724], ["O", 0.0939, 0.75, 0.8461], ["O", 0.9328, 0.8762, 0.9156], ["O", 0.9891, 0.8874, 0.798], ["O", 0.247, 0.57, 0.8477], ["O", 0.9624, 0.4364, 0.6712], ["O", 0.8382, 0.6987, 0.6699], ["Sn", 0.3479, 0.5032, 0.6968], ["Sn", 0.1378, 0.9997, 0.936], ["O", 0.6976, 0.8312, 0.9594], ["O", 0.4028, 0.3512, 0.7796], ["Sc", 0.839, 0.5032, 0.9301], ["O", 0.6846, 0.1123, 0.8511], ["O", 0.5129, 0.6489, 0.7246], ["O", 0.2572, 0.7466, 0.7331], ["O", 0.4939, 0.0019, 0.9615], ["Sn", 0.6881, 0.6996, 0.6935], ["Sn", 0.8475, 0.986, 0.9348], ["O", 0.4996, 0.4919, 0.9584], ["Sc", 0.6257, 0.8413, 0.7534], ["Sn", 0.1498, 0.9933, 0.698], ["Sn", 0.0345, 0.3416, 0.8095], ["Sc", 0.6908, 0.9999, 0.6915], ["O", 0.3209, 0.6912, 0.9579], ["O", 0.4886, 0.5674, 0.8487], ["O", 0.2622, 0.6957, 0.9011], ["O", 0.4999, 0.8282, 0.8427], ["Sn", 0.5209, 0.0048, 0.8206], ["Sn", 0.3527, 0.8472, 0.6937], ["O", 0.7982, 0.0295, 0.7659], ["O", 0.255, 0.1948, 0.8337], ["O", 0.5227, 0.0315, 0.9056], ["O", 0.8064, 0.6322, 0.958], ["Sc", 0.339, 0.3346, 0.9313], ["O", 0.0753, 0.1984, 0.787], ["O", 0.0086, 0.5046, 0.9556], ["O", 0.0149, 0.8564, 0.7293], ["O", 0.7244, 0.5351, 0.7858], ["O", 0.5328, 0.6782, 0.7882], ["O", 0.7038, 0.5649, 0.7232], ["O", 0.8824, 0.3328, 0.7836], ["O", 0.7688, 0.7689, 0.7641], ["Sc", 0.6483, 0.651, 0.935], ["O", 0.5126, 0.9929, 0.669], ["O", 0.5986, 0.2029, 0.7963], ["O", 0.5277, 0.9256, 0.7241], ["O", 0.0543, 0.4229, 0.8974], ["O", 0.0252, 0.0346, 0.6716], ["Sc", 0.018, 0.2157, 0.6934], ["O", 0.201, 0.4976, 0.7874], ["Sn", 0.0956, 0.5919, 0.869], ["Sc", 0.5596, 0.5223, 0.7562], ["Sc", 0.8831, 0.6626, 0.7482], ["O", 0.8237, 0.0747, 0.8986], ["O", 0.8058, 0.9096, 0.835], ["Sc", 0.6931, 0.9286, 0.8663], ["O", 0.0095, 0.0381, 0.9628], ["O", 0.9321, 0.5198, 0.7296], ["O", 0.1872, 0.8505, 0.6727], ["O", 0.6387, 0.26, 0.7305], ["O", 0.1777, 0.8608, 0.9581], ["O", 0.4495, 0.2865, 0.8897], ["O", 0.8475, 0.1393, 0.6661], ["Sc", 0.3402, 0.8726, 0.9293], ["Sc", 0.7287, 0.1669, 0.7597], ["O", 0.1764, 0.1661, 0.9085], ["Sn", 0.8096, 0.3667, 0.7013], ["Sc", 0.4179, 0.6513, 0.8805], ["O", 0.1909, 0.3535, 0.67], ["O", 0.8448, 0.211, 0.7187], ["O", 0.9455, 0.4305, 0.8408]]}, "structure_after_r2scan": {"lattice_angstrom": [[9.567, 5.524, 0.0], [-9.567, 5.524, 0.0], [0.0, 0.0, 44.619]], "sites_fractional": [["Ga", 0.9937, 0.4911, 0.6316], ["Ga", 0.1684, 0.8331, 0.6299], ["Ga", 0.0013, 0.0013, 0.6301], ["Ga", 0.1719, 0.3361, 0.6283], ["Ga", 0.3345, 0.6661, 0.6302], ["Ga", 0.3314, 0.1651, 0.6306], ["Ga", 0.5039, 0.5032, 0.6285], ["Ga", 0.6655, 0.8311, 0.6262], ["Ga", 0.5026, 0.0009, 0.6275], ["Ga", 0.6669, 0.3337, 0.6305], ["Ga", 0.8349, 0.6698, 0.6294], ["Ga", 0.8382, 0.165, 0.6261], ["N", 0.1639, 0.6625, 0.617], ["N", 0.3344, 0.0004, 0.6149], ["N", 0.1685, 0.1677, 0.6147], ["N", 0.3369, 0.5033, 0.6147], ["N", 0.4967, 0.8312, 0.6136], ["N", 0.4992, 0.3323, 0.6159], ["N", 0.668, 0.6657, 0.6133], ["N", 0.8353, 0.9956, 0.6131], ["N", 0.67, 0.169, 0.6147], ["N", 0.8328, 0.5001, 0.6156], ["N", 0.005, 0.8362, 0.6153], ["N", 0.0047, 0.3339, 0.6139], ["Ga", 0.1659, 0.6658, 0.5719], ["Ga", 0.333, 0.0002, 0.5711], ["Ga", 0.1669, 0.1667, 0.5711], ["Ga", 0.3339, 0.5009, 0.5708], ["Ga", 0.499, 0.8326, 0.5703], ["Ga", 0.4998, 0.3328, 0.5715], ["Ga", 0.6671, 0.6663, 0.5702], ["Ga", 0.8343, 0.9992, 0.5701], ["Ga", 0.667, 0.1675, 0.5707], ["Ga", 0.8334, 0.5, 0.5716], ["Ga", 0.0008, 0.8341, 0.5713], ["Ga", 0.0013, 0.3343, 0.5706], ["N", 0.0, 0.5, 0.5563], ["N", 0.1667, 0.8333, 0.5563], ["N", 0.0, 0.0, 0.5563], ["N", 0.1667, 0.3333, 0.5563], ["N", 0.3333, 0.6667, 0.5563], ["N", 0.3333, 0.1667, 0.5563], ["N", 0.5, 0.5, 0.5563], ["N", 0.6667, 0.8333, 0.5563], ["N", 0.5, 0.0, 0.5563], ["N", 0.6667, 0.3333, 0.5563], ["N", 0.8333, 0.6667, 0.5563], ["N", 0.8333, 0.1667, 0.5563], ["Ga", 0.0, 0.5, 0.5124], ["Ga", 0.1667, 0.8333, 0.5124], ["Ga", 0.0, 0.0, 0.5124], ["Ga", 0.1667, 0.3333, 0.5124], ["Ga", 0.3333, 0.6667, 0.5124], ["Ga", 0.3333, 0.1667, 0.5124], ["Ga", 0.5, 0.5, 0.5124], ["Ga", 0.6667, 0.8333, 0.5124], ["Ga", 0.5, 0.0, 0.5124], ["Ga", 0.6667, 0.3333, 0.5124], ["Ga", 0.8333, 0.6667, 0.5124], ["Ga", 0.8333, 0.1667, 0.5124], ["N", 0.1667, 0.6667, 0.4981], ["N", 0.3333, 1.0, 0.4981], ["N", 0.1667, 0.1667, 0.4981], ["N", 0.3333, 0.5, 0.4981], ["N", 0.5, 0.8333, 0.4981], ["N", 0.5, 0.3333, 0.4981], ["N", 0.6667, 0.6667, 0.4981], ["N", 0.8333, 1.0, 0.4981], ["N", 0.6667, 0.1667, 0.4981], ["N", 0.8333, 0.5, 0.4981], ["N", 0.0, 0.8333, 0.4981], ["N", 1.0, 0.3333, 0.4981], ["Ga", 0.1667, 0.6667, 0.4542], ["Ga", 0.3333, 1.0, 0.4542], ["Ga", 0.1667, 0.1667, 0.4542], ["Ga", 0.3333, 0.5, 0.4542], ["Ga", 0.5, 0.8333, 0.4542], ["Ga", 0.5, 0.3333, 0.4542], ["Ga", 0.6667, 0.6667, 0.4542], ["Ga", 0.8333, 1.0, 0.4542], ["Ga", 0.6667, 0.1667, 0.4542], ["Ga", 0.8333, 0.5, 0.4542], ["Ga", 0.0, 0.8333, 0.4542], ["Ga", 1.0, 0.3333, 0.4542], ["N", 0.0, 0.5, 0.4399], ["N", 0.1667, 0.8333, 0.4399], ["N", 0.0, 0.0, 0.4399], ["N", 0.1667, 0.3333, 0.4399], ["N", 0.3333, 0.6667, 0.4399], ["N", 0.3333, 0.1667, 0.4399], ["N", 0.5, 0.5, 0.4399], ["N", 0.6667, 0.8333, 0.4399], ["N", 0.5, 0.0, 0.4399], ["N", 0.6667, 0.3333, 0.4399], ["N", 0.8333, 0.6667, 0.4399], ["N", 0.8333, 0.1667, 0.4399], ["Ga", 0.0, 0.5, 0.396], ["Ga", 0.1667, 0.8333, 0.396], ["Ga", 0.0, 0.0, 0.396], ["Ga", 0.1667, 0.3333, 0.396], ["Ga", 0.3333, 0.6667, 0.396], ["Ga", 0.3333, 0.1667, 0.396], ["Ga", 0.5, 0.5, 0.396], ["Ga", 0.6667, 0.8333, 0.396], ["Ga", 0.5, 0.0, 0.396], ["Ga", 0.6667, 0.3333, 0.396], ["Ga", 0.8333, 0.6667, 0.396], ["Ga", 0.8333, 0.1667, 0.396], ["N", 0.1667, 0.6667, 0.3816], ["N", 0.3333, 1.0, 0.3816], ["N", 0.1667, 0.1667, 0.3816], ["N", 0.3333, 0.5, 0.3816], ["N", 0.5, 0.8333, 0.3816], ["N", 0.5, 0.3333, 0.3816], ["N", 0.6667, 0.6667, 0.3816], ["N", 0.8333, 1.0, 0.3816], ["N", 0.6667, 0.1667, 0.3816], ["N", 0.8333, 0.5, 0.3816], ["N", 0.0, 0.8333, 0.3816], ["N", 1.0, 0.3333, 0.3816], ["H", 0.3333, 1.0, 0.3588], ["H", 0.1667, 0.1667, 0.3588], ["H", 0.3333, 0.5, 0.3588], ["H", 0.5, 0.8333, 0.3588], ["H", 0.6667, 0.6667, 0.3588], ["H", 0.6667, 0.1667, 0.3588], ["H", 0.8333, 0.5, 0.3588], ["H", 0.0, 0.8333, 0.3588], ["H", 1.0, 0.3333, 0.3588], ["Ga", 0.9999, 0.5014, 0.9976], ["Ga", 0.1654, 0.8345, 0.9993], ["Ga", 0.0002, 0.0043, 0.0037], ["Ga", 0.1671, 0.3355, 0.9986], ["Ga", 0.3325, 0.6702, 0.9987], ["Ga", 0.3314, 0.1661, 0.9996], ["Ga", 0.4977, 0.4984, 0.9995], ["Ga", 0.6679, 0.8334, 0.0007], ["Ga", 0.4968, 0.9992, 0.0022], ["Ga", 0.6673, 0.3339, 1.0], ["Ga", 0.8298, 0.6633, 0.9984], ["Ga", 0.8309, 0.1646, 0.0004], ["N", 0.1644, 0.6676, 0.0137], ["N", 0.3301, 0.0001, 0.015], ["N", 0.1685, 0.1719, 0.0152], ["N", 0.3329, 0.5032, 0.0137], ["N", 0.5006, 0.8326, 0.0141], ["N", 0.4997, 0.3323, 0.0138], ["N", 0.6652, 0.6653, 0.0141], ["N", 0.8312, 0.0005, 0.0154], ["N", 0.6664, 0.1668, 0.0147], ["N", 0.8347, 0.5002, 0.0138], ["N", 0.9967, 0.8322, 0.0135], ["N", 0.9983, 0.3332, 0.0128], ["Ga", 0.1662, 0.6666, 0.0575], ["Ga", 0.3324, 0.0001, 0.0584], ["Ga", 0.168, 0.1687, 0.0585], ["Ga", 0.3334, 0.5007, 0.0575], ["Ga", 0.4997, 0.8324, 0.0581], ["Ga", 0.5, 0.3331, 0.0577], ["Ga", 0.6666, 0.6661, 0.0578], ["Ga", 0.8325, 0.0001, 0.0589], ["Ga", 0.6669, 0.1671, 0.0583], ["Ga", 0.8342, 0.5003, 0.0576], ["Ga", 0.9994, 0.832, 0.0578], ["Ga", 0.0003, 0.3339, 0.0573], ["N", 0.0, 0.5, 0.0726], ["N", 0.1667, 0.8333, 0.0726], ["N", 0.0, 0.0, 0.0726], ["N", 0.1667, 0.3333, 0.0726], ["N", 0.3333, 0.6667, 0.0726], ["N", 0.3333, 0.1667, 0.0726], ["N", 0.5, 0.5, 0.0726], ["N", 0.6667, 0.8333, 0.0726], ["N", 0.5, 0.0, 0.0726], ["N", 0.6667, 0.3333, 0.0726], ["N", 0.8333, 0.6667, 0.0726], ["N", 0.8333, 0.1667, 0.0726], ["Ga", 0.0, 0.5, 0.1164], ["Ga", 0.1667, 0.8333, 0.1164], ["Ga", 0.0, 0.0, 0.1164], ["Ga", 0.1667, 0.3333, 0.1164], ["Ga", 0.3333, 0.6667, 0.1164], ["Ga", 0.3333, 0.1667, 0.1164], ["Ga", 0.5, 0.5, 0.1164], ["Ga", 0.6667, 0.8333, 0.1164], ["Ga", 0.5, 0.0, 0.1164], ["Ga", 0.6667, 0.3333, 0.1164], ["Ga", 0.8333, 0.6667, 0.1164], ["Ga", 0.8333, 0.1667, 0.1164], ["N", 0.1667, 0.6667, 0.1308], ["N", 0.3333, 1.0, 0.1308], ["N", 0.1667, 0.1667, 0.1308], ["N", 0.3333, 0.5, 0.1308], ["N", 0.5, 0.8333, 0.1308], ["N", 0.5, 0.3333, 0.1308], ["N", 0.6667, 0.6667, 0.1308], ["N", 0.8333, 1.0, 0.1308], ["N", 0.6667, 0.1667, 0.1308], ["N", 0.8333, 0.5, 0.1308], ["N", 0.0, 0.8333, 0.1308], ["N", 1.0, 0.3333, 0.1308], ["Ga", 0.1667, 0.6667, 0.1746], ["Ga", 0.3333, 1.0, 0.1746], ["Ga", 0.1667, 0.1667, 0.1746], ["Ga", 0.3333, 0.5, 0.1746], ["Ga", 0.5, 0.8333, 0.1746], ["Ga", 0.5, 0.3333, 0.1746], ["Ga", 0.6667, 0.6667, 0.1746], ["Ga", 0.8333, 1.0, 0.1746], ["Ga", 0.6667, 0.1667, 0.1746], ["Ga", 0.8333, 0.5, 0.1746], ["Ga", 0.0, 0.8333, 0.1746], ["Ga", 1.0, 0.3333, 0.1746], ["N", 0.0, 0.5, 0.189], ["N", 0.1667, 0.8333, 0.189], ["N", 0.0, 0.0, 0.189], ["N", 0.1667, 0.3333, 0.189], ["N", 0.3333, 0.6667, 0.189], ["N", 0.3333, 0.1667, 0.189], ["N", 0.5, 0.5, 0.189], ["N", 0.6667, 0.8333, 0.189], ["N", 0.5, 0.0, 0.189], ["N", 0.6667, 0.3333, 0.189], ["N", 0.8333, 0.6667, 0.189], ["N", 0.8333, 0.1667, 0.189], ["Ga", 0.0, 0.5, 0.2328], ["Ga", 0.1667, 0.8333, 0.2328], ["Ga", 0.0, 0.0, 0.2328], ["Ga", 0.1667, 0.3333, 0.2328], ["Ga", 0.3333, 0.6667, 0.2328], ["Ga", 0.3333, 0.1667, 0.2328], ["Ga", 0.5, 0.5, 0.2328], ["Ga", 0.6667, 0.8333, 0.2328], ["Ga", 0.5, 0.0, 0.2328], ["Ga", 0.6667, 0.3333, 0.2328], ["Ga", 0.8333, 0.6667, 0.2328], ["Ga", 0.8333, 0.1667, 0.2328], ["N", 0.1667, 0.6667, 0.2472], ["N", 0.3333, 1.0, 0.2472], ["N", 0.1667, 0.1667, 0.2472], ["N", 0.3333, 0.5, 0.2472], ["N", 0.5, 0.8333, 0.2472], ["N", 0.5, 0.3333, 0.2472], ["N", 0.6667, 0.6667, 0.2472], ["N", 0.8333, 1.0, 0.2472], ["N", 0.6667, 0.1667, 0.2472], ["N", 0.8333, 0.5, 0.2472], ["N", 0.0, 0.8333, 0.2472], ["N", 1.0, 0.3333, 0.2472], ["H", 0.3333, 1.0, 0.27], ["H", 0.1667, 0.1667, 0.27], ["H", 0.3333, 0.5, 0.27], ["H", 0.5, 0.8333, 0.27], ["H", 0.6667, 0.6667, 0.27], ["H", 0.6667, 0.1667, 0.27], ["H", 0.8333, 0.5, 0.27], ["H", 0.0, 0.8333, 0.27], ["H", 1.0, 0.3333, 0.27], ["O", 0.064, 0.9659, 0.859], ["O", 0.61, 0.3479, 0.8411], ["O", 0.7768, 0.6448, 0.847], ["Sn", 0.138, 0.8284, 0.8045], ["Sc", 0.8919, 0.2606, 0.8762], ["Sn", 0.2567, 0.1112, 0.8731], ["O", 0.1056, 0.1304, 0.7264], ["O", 0.3197, 0.8048, 0.801], ["Sc", 0.7615, 0.7406, 0.8087], ["O", 0.292, 0.0126, 0.7863], ["O", 0.7734, 0.8928, 0.7164], ["O", 0.9656, 0.6259, 0.8965], ["Sc", 0.9339, 0.9649, 0.7514], ["Sc", 0.024, 0.0604, 0.8251], ["O", 0.4065, 0.0646, 0.8456], ["O", 0.991, 0.213, 0.8439], ["O", 0.6503, 0.3221, 0.6724], ["Sn", 0.3731, 0.6541, 0.8132], ["O", 0.0425, 0.6658, 0.7773], ["O", 0.3069, 0.1653, 0.9586], ["O", 0.7485, 0.2963, 0.9026], ["O", 0.6849, 0.5381, 0.905], ["O", 0.3328, 0.665, 0.6737], ["O", 0.1895, 0.4318, 0.7282], ["Sc", 0.4107, 0.2109, 0.8072], ["O", 0.5575, 0.9644, 0.7786], ["O", 0.6142, 0.7671, 0.8974], ["Sc", 0.2307, 0.2991, 0.7545], ["Sc", 0.7641, 0.3993, 0.8087], ["Sc", 0.1155, 0.5608, 0.7494], ["O", 0.5119, 0.5293, 0.6701], ["O", 0.6485, 0.8249, 0.6669], ["O", 0.4005, 0.3644, 0.722], ["Sn", 0.6532, 0.1522, 0.9376], ["O", 0.1842, 0.3611, 0.9573], ["O", 0.8046, 0.1287, 0.9579], ["Sc", 0.9381, 0.7728, 0.875], ["Sn", 0.5927, 0.4885, 0.8654], ["Sc", 0.3785, 0.9293, 0.7562], ["O", 0.2448, 0.9643, 0.9037], ["O", 0.6875, 0.326, 0.9587], ["O", 0.3396, 0.5001, 0.9107], ["Sc", 0.569, 0.1892, 0.8749], ["Sn", 0.1806, 0.5182, 0.9334], ["Sc", 0.4813, 0.244, 0.7035], ["O", 0.3394, 0.0239, 0.7194], ["O", 0.3245, 0.1536, 0.6723], ["O", 0.0861, 0.7463, 0.8454], ["O", 0.9296, 0.8761, 0.9153], ["O", 0.9903, 0.8886, 0.7972], ["O", 0.2434, 0.5715, 0.848], ["O", 0.962, 0.4362, 0.6709], ["O", 0.8372, 0.6957, 0.6693], ["Sn", 0.3501, 0.5006, 0.697], ["Sn", 0.1358, 0.9993, 0.9359], ["O", 0.6941, 0.8312, 0.959], ["O", 0.4078, 0.3503, 0.7795], ["Sc", 0.835, 0.5016, 0.9299], ["O", 0.6824, 0.1104, 0.8509], ["O", 0.5158, 0.6463, 0.7245], ["O", 0.2609, 0.7455, 0.7331], ["O", 0.492, 0.0022, 0.9613], ["Sn", 0.6894, 0.6966, 0.6934], ["Sn", 0.8456, 0.9856, 0.9349], ["O", 0.4966, 0.492, 0.9582], ["Sc", 0.6256, 0.8378, 0.7533], ["Sn", 0.1532, 0.9915, 0.6979], ["Sn", 0.0376, 0.3446, 0.81], ["Sc", 0.6918, 0.9973, 0.6914], ["O", 0.3179, 0.69, 0.9577], ["O", 0.476, 0.5597, 0.8487], ["O", 0.2578, 0.6956, 0.901], ["O", 0.5012, 0.8267, 0.8431], ["Sn", 0.5184, 0.0008, 0.8204], ["Sn", 0.3547, 0.8442, 0.6938], ["O", 0.8003, 0.0249, 0.7654], ["O", 0.2541, 0.1923, 0.8335], ["O", 0.5207, 0.0302, 0.9054], ["O", 0.8045, 0.6322, 0.9576], ["Sc", 0.3356, 0.3341, 0.9315], ["O", 0.0797, 0.2047, 0.7873], ["O", 0.0052, 0.5041, 0.9555], ["O", 0.0156, 0.852, 0.7284], ["O", 0.7307, 0.5333, 0.7852], ["O", 0.5348, 0.6781, 0.7887], ["O", 0.7057, 0.5595, 0.7226], ["O", 0.8837, 0.331, 0.784], ["O", 0.7677, 0.7618, 0.7633], ["Sc", 0.647, 0.6506, 0.9349], ["O", 0.5131, 0.9898, 0.6688], ["O", 0.5989, 0.1997, 0.7964], ["O", 0.5297, 0.922, 0.7239], ["O", 0.0501, 0.4236, 0.8976], ["O", 0.0277, 0.0319, 0.6714], ["Sc", 0.0193, 0.21, 0.6933], ["O", 0.2029, 0.5023, 0.7883], ["Sn", 0.0913, 0.592, 0.8691], ["Sc", 0.5651, 0.5213, 0.7564], ["Sc", 0.8866, 0.6576, 0.7476], ["O", 0.8219, 0.0727, 0.8985], ["O", 0.8061, 0.909, 0.8346], ["Sc", 0.6932, 0.9271, 0.8663], ["O", 0.007, 0.0364, 0.9627], ["O", 0.936, 0.5149, 0.7297], ["O", 0.1902, 0.849, 0.6726], ["O", 0.6412, 0.2535, 0.7301], ["O", 0.1744, 0.8599, 0.9579], ["O", 0.4462, 0.2849, 0.8891], ["O", 0.8497, 0.1374, 0.6659], ["Sc", 0.3375, 0.8722, 0.9293], ["Sc", 0.7326, 0.164, 0.7599], ["O", 0.1735, 0.1649, 0.9083], ["Sn", 0.812, 0.3627, 0.7013], ["Sc", 0.4132, 0.6501, 0.8809], ["O", 0.1913, 0.3514, 0.6703], ["O", 0.8489, 0.2078, 0.7187], ["O", 0.9424, 0.4287, 0.8408]]}, "definitions": "The barrier for holes is the channel's valence edge less the insulator's, and that for electrons is the insulator's conduction edge less the channel's. By our own rule, the glass's valence edge passes over one filled level for every 20 anions, which in oxides usually puts it 0.2 to 0.7 eV under the highest, and with nitrogen can put it further. Its conduction edge passes over up to as many empty levels that are spread over fewer than ten atoms.", "run_times": ["r²SCAN and HSE06 on the channel's crystal (4 atoms): 11 s on 16 vCPUs (Intel Xeon).", "melt, quench and vibrations of the glass with PET-MAD, 6 runs (108 atoms): 2,103 to 2,204 s each on 4 vCPUs (AMD EPYC).", "r²SCAN relaxation of the glass in the DFT code, 6 runs (108 atoms): 97 to 537 s each on 16 vCPUs (AMD EPYC).", "levels of the glass in the DFT code, once with HSE06 and twice with dielectric-dependent PBE0, 6 runs (108 atoms): 332 to 601 s each on 16 vCPUs (AMD EPYC, Intel Xeon).", "melt and quench of the insulator on the channel with PET-MAD, 10 runs (285 atoms): 939 to 1,798 s each on 16 vCPUs (AMD EPYC, Intel Xeon).", "r²SCAN relaxation of the stack in the DFT code, 10 runs (375 atoms): 354 to 692 s each on 16 vCPUs (AMD EPYC, Intel Xeon)."]}